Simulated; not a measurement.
{"formula": "Ni3Pd2In8", "space_group": "Cmmm", "property": "Bader charges", "method": {"name": "r²SCAN, with Bader's analysis of the density", "program": "our DFT code", "known_error": "In our tests on over 100 crystals, our DFT code's and VASP's mean charges of an element differed by 0.01 e in the median, and by about 0.3 e at most, in perchlorates, where our DFT code's match a calculation with all the electrons."}, "notes": ["Sites are numbered by element in the order of the structure's list, and are given only where an element's atoms differ by 0.05 e or more.", "A Bader charge is not an oxidation state: in a salt it's usually smaller, and in an alloy it also counts how the atoms share the space.", "Our own script averages the atoms' charges, and gives any maximum of the density on a bond between two like atoms of a non-metal or metalloid to those atoms.", "Electrons between the atoms, as in an electride, count as an atom's unless the density has a maximum there."], "structure": {"cell": {"a": 8.842, "b": 12.732, "c": 4.422}, "sites": [["Ni", "2a", 0, 0, 0], ["Ni", "4h", 0.2447, 0, 0.5], ["Pd", "4i", 0, 0.2497, 0], ["In", "4j", 0, 0.1238, 0.5], ["In", "4j", 0, 0.3817, 0.5], ["In", "8p", 0.2461, 0.3787, 0]], "relaxed_in": "r²SCAN", "starting_structure": "a calculated one from the Alexandria database"}, "values": {"mean_charges_e": {"Ni": -0.46, "Pd": -0.86, "In": 0.39}, "charges_of_unlike_sites_e": {"Ni1": -0.24, "Ni2": -0.57}, "mean_basin_volumes_Å3": {"Ni": 15.1, "Pd": 21.0, "In": 20.2}}, "ground_state": {"method": "r²SCAN", "program": "our DFT code", "energy_above_hull_meV_per_atom": 48, "magnetic_order": "none"}, "run_times": {"this_property": ["Our DFT code, r²SCAN single point with Bader charges (13 atoms, 336 k-points): 25 s on 16 vCPUs (Intel Xeon)."]}}